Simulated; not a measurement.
{"formula": "CoGeO3", "space_group": "C2/c", "property": "lattice thermal conductivity", "of": {"temperature_K": 300}, "method": {"name": "the phonons' Boltzmann equation with three-phonon, four-phonon and isotope scattering but none by spins, and wave-like tunnelling between branches, on forces from r²SCAN+U", "program": "The DFT code, phono3py 4.13 and FourPhonon 1.3, with our own scripts for the force constants", "known_error": "In our test of r²SCAN near 300 K on 44 crystals that are bonded in three dimensions, it lay typically 13% above single crystals' measured values and 50% above polycrystals', and one in ten was off by a factor of 2. None of those was a metal or a magnet, or held hydrogen."}, "notes": ["Those differ slightly, which adds to the error of any difference between the runs, and can by itself fail a check.", "The conductivity is a mean over directions, for the perfect lattice as it is at 0 K, whether or not that survives to this temperature.", "The force constants were fitted to the forces in 36 randomly displaced supercells, with Born charges found by perturbation theory with PBEsol+U, on the crystal as relaxed in that, with a U of 3.32 eV on Co.", "The forces are those of the antiferromagnetic state that was calculated, at 0 K. Heat that the spins carry is left out, and so is their scattering of phonons. That scattering would lower the lattice's part, above all where the spins are disordered. In our test at 300 K, MnF₂, MnO and MnTe, and NiO and Fe₂O₃ with a U, came out at 0.7 to 1.4 times their measured conductivities, but Cr₂O₃ at 3.4 times.", "The strongest bonds set the cubic forces' share, which says little of a loosely held atom.", "The carriers' medians are weighted by the heat that each mode carries, and that of the free path needn't be the product of the other two. These medians follow whichever modes still carry the heat, so more scattering can raise them.", "Branches are counted from the lowest at each wavevector.", "The phonons' mesh has 350 wavevectors, and a listed mode's share of the heat is that of all its equivalent wavevectors together. The modes nearest Γ also stand for the longer waves that the mesh misses, so their shares, and those of the lowest frequencies, depend on the mesh.", "Tunnelling between branches is in the conductivity, and is left out of the shares of the heat and of the medians.", "The grains' walls are taken to scatter every phonon. The values by axis within one grain have the bulk crystal's tunnelling.", "An element's sites are numbered in the order in which the structure lists them.", "The heat capacity and the diffusivity too are the vibrations' alone.", "Wavevectors q are in the reciprocal axes of the conventional cell.", "The remaining notes are on the crystal's structure and ground state.", "A real form can lie above another if it is made at high pressure or temperature. DFT can also misrank two forms, as r²SCAN puts rutile above anatase, and hcp Co above bcc.", "In our tests on oxides, the gap in r²SCAN with a U missed measured ones by 0.5 eV on average, and was about as often too wide as too narrow.", "r²SCAN+U can choose the wrong magnetic order, or give one to a crystal that really has none."], "values": {"conductivity_W_per_m_K": 9.0, "conductivity_by_axis_W_per_m_K": {"a": 7.7, "b": 7.3, "c": 11}, "principal_conductivities_W_per_m_K": [7.0, 7.3, 13], "isotopically_pure_conductivity_W_per_m_K": 9.1, "conductivity_in_100_nm_grains_W_per_m_K": 5.4, "conductivity_by_axis_within_one_100_nm_grain_W_per_m_K": {"a": 4.7, "b": 4.2, "c": 6.9}, "frequency_below_which_heat_is_carried_in_100_nm_grains_cm-1": {"50%": 87, "90%": 226}, "percent_of_heat_by_the_lowest_three_branches_in_100_nm_grains": 65, "lattice_thermal_diffusivity_mm2_per_s": 3.2, "isochoric_heat_capacity_MJ_per_m3_K": 2.77, "heat_carriers": {"median_free_path_nm": 66, "median_speed_km_per_s": 3.3, "median_lifetime_ps": 16, "percent_of_heat_capacity_that_carries_half_the_heat": 0.61}, "frequency_below_which_heat_is_carried_cm-1": {"50%": 65, "90%": 179}, "percent_of_heat_by_frequency_cm-1": {"0 to 50": 33, "50 to 75": 23, "75 to 100": 20, "100 to 125": 7, "125 to 150": 4, "150 to 175": 3, "175 to 200": 3, "200 to 225": 2, "225 to 250": 1, "over 250": 5}, "percent_of_heat_by_branch": {"1": 19, "2": 35, "3": 24, "4": 3, "5": 2, "6": 1, "7 to 60": 16}, "modes_that_carry_the_most_heat": [{"branch": 2, "at": "q = (0, 1/5, 0)", "equivalent_wavevectors": 2, "frequency_cm-1": 28, "speed_km_per_s": 3.8, "lifetime_ps": 140, "percent_of_heat": 4.3}, {"branch": 3, "at": "q = (0, 0, 1/7)", "equivalent_wavevectors": 2, "frequency_cm-1": 65, "speed_km_per_s": 6.8, "lifetime_ps": 30, "percent_of_heat": 3.9}, {"branch": 3, "at": "q = (1/5, 0, 0)", "equivalent_wavevectors": 2, "frequency_cm-1": 47, "speed_km_per_s": 6.6, "lifetime_ps": 43, "percent_of_heat": 3.6}, {"branch": 3, "at": "q = (0, 1/5, 1/7)", "equivalent_wavevectors": 4, "frequency_cm-1": 80, "speed_km_per_s": 6.4, "lifetime_ps": 19, "percent_of_heat": 3.2}, {"branch": 2, "at": "q = (0, 0, 1/7)", "equivalent_wavevectors": 2, "frequency_cm-1": 34, "speed_km_per_s": 3.7, "lifetime_ps": 71, "percent_of_heat": 2.7}, {"branch": 3, "at": "q = (0, 1/5, 0)", "equivalent_wavevectors": 2, "frequency_cm-1": 44, "speed_km_per_s": 5.8, "lifetime_ps": 34, "percent_of_heat": 2.4}, {"branch": 2, "at": "q = (0, 1/5, 1/7)", "equivalent_wavevectors": 4, "frequency_cm-1": 41, "speed_km_per_s": 3.4, "lifetime_ps": 48, "percent_of_heat": 2.4}, {"branch": 3, "at": "q = (1/5, 1/5, 0)", "equivalent_wavevectors": 4, "frequency_cm-1": 65, "speed_km_per_s": 6.1, "lifetime_ps": 14, "percent_of_heat": 1.9}], "heat_capacity_weighted_anharmonic_linewidth_percent_of_frequency": 1.5, "cubic_forces_at_classical_thermal_displacements_percent_of_harmonic": 15, "four_phonon_percent_of_heat_carrying_phonons_scattering": 4, "tunnelling_percent_of_conductivity": 5}, "structure": {"cell": {"a": 9.638, "b": 9.051, "c": 5.184, "beta": 101.18}, "sites": [["Co", "4e", 0, 0.0923, 0.25], ["Co", "4e", 0, 0.731, 0.25], ["Ge", "8f", 0.1984, 0.4063, 0.2875], ["O", "8f", 0.1176, 0.2564, 0.1178], ["O", "8f", 0.1172, 0.0908, 0.635], ["O", "8f", 0.139, 0.4326, 0.5931]], "relaxed_in": "r²SCAN+U (U = 2.3 eV on Co)", "starting_structure": "a measured one from the Crystallography Open Database"}, "ground_state": {"method": "r²SCAN+U", "program": "dft", "energy_above_hull_meV_per_atom": 12, "magnetic_order": "antiferromagnetic"}, "notes_on_the_results": {"notes": ["The direction of the lowest principal value lies 20° from a.", "The conductivity would be 5% higher without four-phonon scattering, and unchanged in the relaxation-time approximation.", "Our own correction for the longest sound waves, which phono3py's mesh samples poorly, gives 16% of the conductivity.", "Tunnelling isn't calculated again for the mean values without four-phonon scattering, with one isotope of each element and in grains, but is held at 0.43 W/(m K).", "By the fitted force constants, the lowest optical mode at Γ is 102 cm⁻¹, with 50% of its kinetic energy on Ge, 35% on Co (23% on Co2 and 13% on Co1) and 15% on O; and the lowest mode of the waves that double the cell, at q = (1/2, 1/2, 0), is 72 cm⁻¹, with 43% of its kinetic energy on Ge, 36% on Co (19% on Co1 and 17% on Co2) and 21% on O.", "A separate calculation of its harmonic spectrum, by frozen waves, found no imaginary mode at its own wavevectors.", "The remaining notes are on the crystal's structure and ground state.", "Another structure of this formula, one built by analogy with a form of MnGeO₃, in space group R-3, lies 8 meV per atom below the crystal."]}, "run_times": {"this_property": ["Drawing of randomly displaced supercells: 3 s on 4 vCPUs (Intel Xeon).", "r²SCAN+U single point, 35 runs (spin-polarised): from 2.1 min (120 atoms, 4 k-points) to 34 min (200 atoms, 4 k-points) on 16 vCPUs, summing to 5.6 h.", "r²SCAN+U single point, with its SCF unconverged, 5 runs (spin-polarised): from 34 min (200 atoms, 2 k-points) to 45 min (160 atoms, 4 k-points) on 16 vCPUs (AMD EPYC), summing to 3.3 h.", "r²SCAN+U single point, 5 runs (spin-polarised): from 49 min to 2.4 h (both of those: 160 atoms, 4 k-points) on 32 vCPUs, summing to 9.5 h.", "PBEsol+U single point, 3 runs (40 atoms, spin-polarised): from 13 s (24 k-points) to 36 s (84 k-points) on 16 vCPUs (AMD EPYC), summing to 66 s.", "PBEsol+U search for the lowest filling of the orbitals (40 atoms, 6 k-points, spin-polarised, light settings): 3.6 min on 4 vCPUs (AMD EPYC).", "PBEsol+U relaxation (40 atoms, 24 k-points, spin-polarised, 6 steps): 32 s on 16 vCPUs (AMD EPYC).", "PBEsol+U single point with band energies, 2 runs (40 atoms, 84 k-points, spin-polarised): 29 s (bands at 10 k-points) and 36 s (bands at 47 k-points) on 16 vCPUs (AMD EPYC).", "PBEsol+U DFPT permittivity and Born charges with their ground state (40 atoms, 45 k-points, 96-point k-mesh for the field's response in a reduced basis, spin-polarised): 10 min on 32 vCPUs (AMD EPYC).", "phono3py and FourPhonon, phonon Boltzmann transport with three-phonon scattering and randomly sampled four-phonon processes, after a fit of force constants to given forces (20 atoms, 350 three-phonon q-points): 5.9 min on 16 vCPUs (AMD EPYC).", "Together these used 454 vCPU-hours."]}}